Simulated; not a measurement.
{"material": "amorphous SiO₂/largely crystalline HfO₂ with an oxide layer of 75% Zr and 25% Ce", "family": "dipole layers between amorphous silica and largely crystalline hafnia", "design": {"dopant": "Ce", "codopant": "Zr", "share": 75}, "added_cations_1e14_per_cm2": {"Ce": 1.81, "Zr": 5.44}, "method": "Learned potentials made this structure. NEP89 quenched the two films, and PET-MAD relaxed them, and then, with every mass set to 25 u, melted the middle of the stack at 5000 K, held it at 3200 K for 4.5 ps, cooled it to 1400 K in 9 ps and then to 100 K, and relaxed it. r²SCAN at 500 eV (PAW, Γ point, dipole correction) then relaxed it for up to 12 steps, towards 0.12 eV/Å. Atoms tagged 0 stayed where the potentials put them, and those tagged 2 moved as one body. The undoped stacks' and crystalline oxides' values were calculated beforehand in the DFT code, with the same PAW files. A threshold shift is the vacuum step of a blank, which is the same stack with a layer of HfO₂, less this stack's.", "check_against_measurements": "This method missed its check: for six elements, differences between mean shifts were 0.32 V off, where 0.25 was allowed and predicting no change gives 0.44. That supports a large change's direction, and not its size. The other quantities are unchecked. No measured shift was compared for Ce. No measured shift was compared for Zr.", "limits": "There is no silicon channel, gate metal or fixed charge, and the layer was put at the interface by hand. The potentials have no explicit long-range electrostatics. PET-MAD's energies favour large dipoles more than r²SCAN's do, so it probably exaggerates differences between layers. The slab's free faces can set its gap. The melt's height is fixed by an assumed volume for each oxide, which the added thickness mostly repeats.", "note": "This is one small glass. Its step scatters from glass to glass by 0.6 to 1.2 V, depending on the layer, so only the mean of many is a prediction. A state's shares are as the DFT code divides it among the atoms, and another division would give other shares.", "zero_of_the_shifts": "The blank only adds HfO₂ to HfO₂, which should shift nothing, yet its vacuum step lies 0.26 ± 0.05 V from that of the stack with no layer, for an unknown cause. So the zero of these shifts is unsure by about that much, and those from the blank were mostly more negative than the measured ones.", "threshold_shift_of_all_cells_V": {"mean": -0.289, "standard_error": 0.06, "cells": 124, "mean_from_the_stack_with_no_layer": -0.02}, "r2SCAN": {"vacuum_step_hafnia_less_silica_eV": -0.932, "slab_gap_eV": 1.351, "highest_filled_state_shares": {"O": 0.95, "Si": 0.0, "Hf": 0.04, "Zr": 0.0, "Ce": 0.0}, "lowest_empty_state_shares": {"O": 0.04, "Si": 0.0, "Hf": 0.0, "Zr": 0.0, "Ce": 0.96}, "threshold_shift_V": -0.695, "largest_force_left_eV_per_angstrom": 0.116, "dopants": {"Ce": {"effective_coordination_number": 5.02, "oxygen_bond_angstrom": 2.239, "share_of_its_oxygens_on_Si": 0.22, "share_of_its_oxygens_on_Hf": 0.56}, "Zr": {"effective_coordination_number": 5.19, "oxygen_bond_angstrom": 2.083, "share_of_its_oxygens_on_Si": 0.3, "share_of_its_oxygens_on_Hf": 0.52}}, "Si_O_Si_bridges": 42, "oxygens_on_one_Si": 12, "O_O_bonds": 0}, "structure_from_the_learned_potentials": {"cell_angstrom": [10.5, 10.5, 30.0], "elements": "O O O Si O Si Si Si O O O O O O Si O Si Si O O O O O O Si O Si O O Si Si Si O Si O O O Si Si O O O O O O O O Si O O O Si O Si O O O O O O Si O Si O Si O Si O Si O Si O O O O O O O Hf O O O O O O Hf Hf Hf O Hf O Hf O O Hf O O O O O O O O O O Hf O O Hf O O O O Hf O Hf Hf O O O O Hf O Hf O O Hf O O O Hf Hf O O Hf Hf Hf Hf O Hf Hf O O Hf O Zr O O O O O O Zr O Zr O O Ce O Zr O Ce Zr O O Zr O O", "tags": "101000111111111001111000110001010101111100111011101011100000001001110000112112112122122211111222121211211222112211112222212112211111212222212221111111111111111111111111", "positions_angstrom": [[5.754, 8.076, 11.77], [4.009, 0.845, 6.084], [0.348, 4.541, 14.273], [4.506, 9.771, 6.199], [3.148, 3.468, 6.551], [2.521, 4.906, 7.147], [3.223, 5.132, 10.133], [8.909, 3.013, 9.571], [5.518, 0.21, 12.632], [1.858, 8.11, 13.297], [2.073, 6.066, 15.579], [10.214, 9.404, 12.492], [1.714, 4.927, 10.768], [7.738, 9.886, 11.851], [5.301, 1.727, 13.213], [4.399, 2.02, 8.444], [7.486, 9.611, 6.39], [3.671, 2.442, 9.828], [3.691, 1.739, 13.459], [2.075, 2.762, 9.608], [10.129, 3.025, 10.642], [7.993, 0.663, 6.249], [10.472, 0.589, 6.633], [8.596, 8.468, 5.976], [6.161, 9.679, 11.589], [6.341, 5.506, 11.125], [9.773, 7.464, 6.532], [3.448, 8.718, 5.487], [9.188, 4.302, 8.661], [1.267, 4.628, 15.588], [3.411, 1.947, 7.146], [6.882, 4.024, 11.657], [0.634, 7.739, 5.642], [2.998, 8.293, 18.121], [2.069, 1.305, 7.804], [1.646, 2.562, 12.15], [2.037, 10.41, 12.278], [8.854, 8.727, 11.933], [1.255, 8.994, 12.101], [7.545, 3.225, 10.391], [2.666, 6.396, 6.439], [0.243, 10.16, 9.029], [9.122, 8.294, 10.379], [4.178, 3.844, 10.472], [1.543, 8.06, 17.403], [9.349, 5.873, 6.459], [5.796, 9.959, 10.045], [2.72, 1.353, 12.236], [1.175, 8.349, 10.579], [8.902, 1.745, 8.527], [3.698, 1.275, 10.921], [9.834, 4.478, 7.172], [3.91, 6.428, 10.79], [1.186, 3.364, 10.82], [8.583, 5.658, 18.359], [1.863, 9.152, 7.328], [10.144, 7.732, 8.108], [6.03, 9.548, 5.617], [9.42, 3.087, 6.367], [0.948, 4.583, 7.321], [9.185, 1.55, 6.927], [3.348, 5.159, 8.505], [5.482, 6.834, 10.705], [7.209, 9.273, 7.953], [2.166, 7.961, 6.213], [5.824, 2.929, 12.254], [10.442, 8.602, 9.481], [0.333, 4.027, 16.83], [1.078, 0.036, 7.689], [4.611, 9.432, 7.796], [5.838, 8.989, 8.751], [5.655, 7.423, 9.139], [10.192, 9.102, 15.561], [8.357, 9.749, 18.451], [1.755, 4.277, 24.46], [5.841, 0.809, 20.823], [7.658, 0.973, 16.742], [4.194, 0.768, 24.51], [6.145, 2.309, 16.537], [8.423, 4.358, 20.574], [1.79, 2.53, 22.504], [0.531, 5.994, 18.924], [1.754, 0.777, 24.457], [7.007, 7.771, 24.461], [3.163, 4.265, 20.493], [5.632, 4.271, 22.987], [0.384, 4.273, 22.985], [8.3, 6.02, 24.085], [5.906, 2.477, 18.816], [7.298, 2.534, 20.402], [8.347, 0.708, 20.579], [1.929, 6.028, 20.311], [0.748, 2.462, 18.897], [4.197, 4.27, 24.511], [5.632, 0.769, 22.988], [9.445, 0.772, 24.513], [3.265, 5.482, 18.237], [1.792, 9.521, 22.503], [2.992, 7.719, 19.663], [9.448, 4.272, 24.51], [7.442, 9.493, 15.133], [8.452, 7.722, 20.12], [9.763, 2.524, 22.695], [10.321, 1.06, 17.054], [3.035, 9.876, 18.569], [8.298, 9.519, 24.086], [9.768, 9.525, 22.697], [4.515, 2.519, 22.697], [4.598, 0.707, 19.135], [0.633, 4.228, 20.798], [7.042, 6.022, 22.502], [9.766, 6.022, 22.691], [6.046, 7.722, 20.942], [4.652, 4.203, 19.075], [2.543, 3.589, 15.781], [9.911, 4.222, 19.069], [8.297, 2.522, 24.088], [4.517, 9.518, 22.695], [7.043, 9.516, 22.504], [7.007, 4.274, 24.458], [1.756, 7.77, 24.454], [9.765, 0.828, 19.099], [1.793, 6.018, 22.498], [6.75, 9.658, 17.137], [8.334, 7.577, 12.927], [4.517, 6.019, 22.694], [0.381, 0.775, 22.987], [3.284, 2.376, 18.519], [5.163, 0.575, 17.076], [5.859, 4.217, 20.817], [7.209, 9.401, 20.395], [2.071, 2.506, 20.429], [9.448, 7.77, 24.507], [0.602, 0.823, 20.838], [0.384, 7.771, 22.982], [5.635, 7.769, 22.988], [3.048, 6.019, 24.083], [3.047, 2.521, 24.086], [4.197, 7.769, 24.511], [7.231, 6.062, 20.356], [3.048, 9.518, 24.085], [7.04, 2.52, 22.505], [7.004, 0.77, 24.458], [1.82, 9.56, 20.404], [5.2, 4.198, 16.901], [3.902, 5.823, 16.395], [8.671, 2.578, 18.862], [7.695, 3.675, 16.19], [9.349, 1.98, 14.4], [7.951, 4.308, 12.839], [3.14, 0.768, 20.623], [8.524, 5.945, 15.355], [7.1, 5.508, 16.917], [6.012, 5.749, 18.749], [8.96, 3.965, 14.503], [7.497, 7.693, 16.976], [5.979, 1.958, 14.64], [1.743, 8.923, 15.324], [5.797, 9.504, 18.961], [1.703, 2.105, 16.964], [5.79, 6.392, 15.416], [9.754, 7.777, 18.282], [7.461, 7.505, 14.725], [0.317, 9.557, 19.088], [0.842, 7.752, 20.94], [9.17, 0.417, 15.507], [4.035, 7.862, 16.947], [2.077, 0.481, 15.839]]}, "structure_after_r2SCAN": {"cell_angstrom": [10.5, 10.5, 30.0], "elements": "O O O Si O Si Si Si O O O O O O Si O Si Si O O O O O O Si O Si O O Si Si Si O Si O O O Si Si O O O O O O O O Si O O O Si O Si O O O O O O Si O Si O Si O Si O Si O Si O O O O O O O Hf O O O O O O Hf Hf Hf O Hf O Hf O O Hf O O O O O O O O O O Hf O O Hf O O O O Hf O Hf Hf O O O O Hf O Hf O O Hf O O O Hf Hf O O Hf Hf Hf Hf O Hf Hf O O Hf O Zr O O O O O O Zr O Zr O O Ce O Zr O Ce Zr O O Zr O O", "tags": "101000111111111001111000110001010101111100111011101011100000001001110000112112112122122211111222121211211222112211112222212112211111212222212221111111111111111111111111", "positions_angstrom": [[5.748, 7.975, 11.772], [4.009, 0.845, 6.084], [0.577, 4.038, 14.22], [4.506, 9.771, 6.199], [3.148, 3.468, 6.551], [2.521, 4.906, 7.147], [3.207, 5.093, 10.132], [8.894, 3.009, 9.56], [5.467, 0.099, 12.598], [2.01, 7.942, 13.157], [2.339, 5.614, 15.447], [10.215, 9.171, 12.614], [1.704, 4.896, 10.786], [7.735, 9.705, 12.017], [5.283, 1.617, 13.172], [4.399, 2.02, 8.444], [7.486, 9.611, 6.39], [3.632, 2.404, 9.816], [3.671, 1.661, 13.39], [2.046, 2.767, 9.576], [10.099, 3.028, 10.649], [7.993, 0.663, 6.249], [10.472, 0.589, 6.633], [8.596, 8.468, 5.976], [6.181, 9.563, 11.62], [6.322, 5.423, 11.127], [9.773, 7.464, 6.532], [3.448, 8.718, 5.487], [9.188, 4.302, 8.661], [1.532, 4.178, 15.501], [3.411, 1.947, 7.146], [6.867, 3.93, 11.639], [0.634, 7.739, 5.642], [3.44, 7.688, 18.004], [2.069, 1.305, 7.804], [1.616, 2.471, 12.097], [1.96, 10.335, 12.271], [8.861, 8.555, 11.936], [1.262, 8.881, 12.097], [7.502, 3.174, 10.337], [2.666, 6.396, 6.439], [0.243, 10.16, 9.029], [9.1, 8.353, 10.34], [4.142, 3.793, 10.482], [1.947, 7.47, 17.348], [9.349, 5.873, 6.459], [5.87, 9.91, 10.077], [2.68, 1.258, 12.187], [1.147, 8.31, 10.554], [8.902, 1.745, 8.527], [3.626, 1.185, 10.852], [9.834, 4.478, 7.172], [3.91, 6.382, 10.781], [1.166, 3.338, 10.809], [8.959, 5.141, 18.194], [1.863, 9.152, 7.328], [10.144, 7.732, 8.108], [6.03, 9.548, 5.617], [9.42, 3.087, 6.367], [0.948, 4.583, 7.321], [9.185, 1.55, 6.927], [3.348, 5.159, 8.505], [5.485, 6.767, 10.682], [7.209, 9.273, 7.953], [2.166, 7.961, 6.213], [5.798, 2.838, 12.229], [10.43, 8.61, 9.464], [0.675, 3.589, 16.783], [1.078, 0.036, 7.689], [4.611, 9.432, 7.796], [5.838, 8.989, 8.751], [5.655, 7.423, 9.139], [10.656, 8.597, 15.553], [8.784, 9.222, 18.211], [2.238, 3.705, 24.289], [6.301, 0.235, 20.65], [8.057, 0.462, 16.448], [4.677, 0.196, 24.339], [6.536, 1.803, 16.438], [8.868, 3.802, 20.399], [2.273, 1.958, 22.333], [0.906, 5.474, 18.804], [2.237, 0.205, 24.286], [7.49, 7.2, 24.29], [3.605, 3.692, 20.367], [6.115, 3.699, 22.816], [0.866, 3.702, 22.814], [8.783, 5.448, 23.914], [6.317, 1.923, 18.662], [7.744, 1.984, 20.232], [8.805, 0.151, 20.377], [2.362, 5.454, 20.148], [1.159, 1.88, 18.715], [4.68, 3.698, 24.34], [6.114, 0.197, 22.817], [9.927, 0.201, 24.342], [3.633, 4.931, 18.116], [2.275, 8.95, 22.332], [3.472, 7.135, 19.542], [9.93, 3.7, 24.34], [7.882, 8.928, 14.956], [8.901, 7.194, 19.924], [10.246, 1.953, 22.524], [10.711, 0.596, 16.79], [3.479, 9.28, 18.411], [8.781, 8.948, 23.915], [10.251, 8.953, 22.526], [4.998, 1.948, 22.526], [5.028, 0.134, 18.984], [1.082, 3.651, 20.599], [7.525, 5.45, 22.331], [10.249, 5.45, 22.52], [6.516, 7.166, 20.765], [5.064, 3.652, 18.953], [2.868, 3.194, 15.688], [10.327, 3.682, 18.869], [8.78, 1.95, 23.917], [4.999, 8.947, 22.524], [7.526, 8.944, 22.333], [7.489, 3.702, 24.287], [2.239, 7.199, 24.283], [10.185, 0.287, 18.877], [2.276, 5.447, 22.328], [7.169, 9.141, 16.947], [8.416, 7.215, 12.692], [5.0, 5.448, 22.524], [0.864, 0.204, 22.816], [3.7, 1.825, 18.365], [5.591, 0.034, 16.918], [6.316, 3.646, 20.653], [7.648, 8.855, 20.218], [2.495, 1.936, 20.255], [9.931, 7.198, 24.336], [1.053, 0.262, 20.659], [0.866, 7.199, 22.812], [6.118, 7.197, 22.817], [3.53, 5.447, 23.912], [3.529, 1.949, 23.915], [4.679, 7.197, 24.34], [7.69, 5.51, 20.187], [3.531, 8.946, 23.914], [7.523, 1.948, 22.334], [7.486, 0.199, 24.287], [2.249, 9.008, 20.236], [5.562, 3.666, 16.811], [4.199, 5.187, 16.226], [9.074, 2.032, 18.666], [8.047, 3.201, 16.039], [9.545, 1.523, 14.157], [7.982, 4.12, 12.799], [3.588, 0.202, 20.461], [8.846, 5.485, 15.194], [7.42, 5.023, 16.804], [6.397, 5.217, 18.639], [9.162, 3.497, 14.306], [7.725, 7.149, 16.783], [6.011, 1.756, 14.578], [2.176, 8.373, 15.28], [6.237, 8.953, 18.786], [2.114, 1.584, 16.806], [6.059, 5.78, 15.236], [10.194, 7.244, 18.106], [7.694, 6.931, 14.539], [0.734, 9.024, 18.908], [1.298, 7.201, 20.76], [9.561, -0.1, 15.234], [4.384, 7.256, 16.764], [2.545, -0.027, 15.753]]}, "run_times": ["melt and quench of 2 cells with the learned potential PET-MAD, 64 runs (168 atoms): 2,177 to 7,781 s each on 4 vCPUs (AMD EPYC, Intel Xeon).", "r²SCAN relaxation, 128 runs (168 atoms): 385 to 3,536 s each on 16 vCPUs (AMD EPYC, Intel Xeon).", "HSE06 single point, 4 runs (168 atoms): 550 to 2,776 s each on 16 vCPUs (AMD EPYC, Intel Xeon)."]}